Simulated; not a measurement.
{"formula": "KGdCoO3", "space_group": "Cmcm", "property": "refractive index and optical absorption", "method": {"name": "r²SCAN+U by independent particles, moved to HSE06's gap, without excitons, local fields, phonons or spin–orbit coupling", "program": "dft", "known_error": "We have no test on magnets, and in our tests on 54 other crystals with direct gaps over 1.2 eV, it missed the refractive index measured below the gap by 3% on average."}, "notes": ["In a magnet one shift for all transitions is crude, and those within an ion's own shell, which colour many such crystals, are missing. r²SCAN+U misplaces the f levels of Gd, so the transitions from or to them are unreliable.", "The onsets share the error of HSE06's gap. In our tests on 44 magnetic insulators of 3d metals, HSE06 missed the measured gap, mostly an edge of absorption, by 0.7 eV on average, and was usually too wide.", "Coordinates of k are in the reciprocal axes of the conventional cell.", "The remaining notes are on the crystal's structure and ground state.", "In our tests on oxides, the gap in r²SCAN with a U missed measured ones by 0.5 eV on average, and was about as often too wide as too narrow.", "r²SCAN+U can choose the wrong magnetic order, or give one to a crystal that really has none."], "caution": "The crystal's structure or ground state is in some doubt; see the notes after the results.", "values": {"refractive_index_at_long_wavelengths": 1.86, "electronic_permittivity": 3.47, "refractive_index_at_589_nm": 1.93, "refractive_index_at_589_nm_by_polarisation": {"along a": 2.01, "along b": 1.8, "along c": 1.97}, "birefringence_at_long_wavelengths": 0.15, "birefringence_at_589_nm": 0.214, "abbe_number": null, "onset_of_direct_absorption_at_1_per_μm_eV": 2.4, "onset_above_band_gap_eV": 0.0, "onset_of_direct_absorption_at_10_per_μm_eV": 4.69, "direct_absorption_at_589_nm_per_μm": 0, "efficiency_of_an_ideal_solar_cell_0.5_μm_thick_by_direct_absorption_percent": 11.5}, "structure": {"cell": {"a": 3.555, "b": 12.005, "c": 9.363}, "sites": [["K", "4c", 0, 0.2686, 0.25], ["Gd", "4a", 0, 0, 0], ["Co", "4c", 0, 0.5407, 0.25], ["O", "4c", 0, 0.9548, 0.25], ["O", "8f", 0, 0.3888, 0.5669]], "relaxed_in": "r²SCAN+U (U = 2.3 eV on Co)", "starting_structure": "a calculated one from the Open Quantum Materials Database"}, "ground_state": {"method": "r²SCAN+U", "program": "dft", "energy_above_hull_meV_per_atom": 111, "magnetic_order": "ferrimagnetic", "kind_of_order_is_decided_in_this_method": false}, "notes_on_the_results": {"notes": ["Every transition is moved up by 0.92 eV, which makes the least direct gap 2.40 eV, as in HSE06. That is also its band gap.", "The transition across r²SCAN+U's least direct gap, at the zone-boundary point k = (0.5, 0.5, 0), is weak: its Kane energy 2|p|²/m is 0.26 eV, as a mean over polarisations (0.77 along a, 0.01 along b and 0.00 along c). No transition at that point up to 3.0 eV higher has a mean Kane energy of 1 eV.", "Some polarisation reaches 1 per μm at 2.40 eV, and at 4.13 eV all of them do, a spread of 1.73 eV. By axis, it is first reached at 2.40 eV along a, 4.13 eV along b and 3.11 eV along c. In between, the strongest absorption falls back to 1.8 per μm, at 3.36 eV.", "Up to 9 eV, the mean ε₂, smoothed by 0.1 eV, has a peak of 2.4 at 6.0 eV.", "The mean index rises by 0.0275 from 656 to 486 nm, for an Abbe number of 33.7, which doesn't count, since the crystal absorbs at or near those wavelengths.", "Sunlight (AM1.5G) offers 7.5 mA/cm² above the band gap of 2.40 eV, of which a film 500 nm thick on a mirror, with no reflection at its front, absorbs 6.0. With only the radiative loss of a perfect absorber with that gap, a film's efficiency would be 11.5%.", "The remaining notes are on the crystal's structure and ground state.", "The magnetic order is undecided, since the lowest states are too close to rank with confidence."]}, "run_times": {"this_property": ["HSE06 single point with band energies (12 atoms, 48 k-points, bands at 3 k-points, spin-polarised): 92 s on 16 vCPUs (Intel Xeon).", "r²SCAN+U single point with independent-particle optics (12 atoms, 192 k-points, 141 bands, k·p interpolation between the k-points, spin-polarised): 4.6 min on 4 vCPUs (Intel Xeon).", "r²SCAN+U single point with independent-particle optics (12 atoms, 192 k-points, 1 k-point for the optics, 51 empty bands, spin-polarised): 2.9 min on 4 vCPUs (Intel Xeon).", "Together these used 54 vCPU-minutes."]}}